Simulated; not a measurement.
{"material": "amorphous SiO₂/largely crystalline HfO₂ with an oxide layer of 75% Nb and 25% B", "family": "dipole layers between amorphous silica and largely crystalline hafnia", "design": {"dopant": "Nb", "codopant": "B", "share": 25}, "added_cations_1e14_per_cm2": {"B": 1.81, "Nb": 5.44}, "method": "Learned potentials made this structure. NEP89 quenched the two films, and PET-MAD relaxed them, and then, with every mass set to 25 u, melted the middle of the stack at 5000 K, held it at 3200 K for 4.5 ps, cooled it to 1400 K in 9 ps and then to 100 K, and relaxed it. r²SCAN at 500 eV (PAW, Γ point, dipole correction) then relaxed it for up to 12 steps, towards 0.12 eV/Å. Atoms tagged 0 stayed where the potentials put them, and those tagged 2 moved as one body. The undoped stacks' and crystalline oxides' values were calculated beforehand in the DFT code, with the same PAW files. A threshold shift is the vacuum step of a blank, which is the same stack with a layer of HfO₂, less this stack's.", "check_against_measurements": "This method missed its check: for six elements, differences between mean shifts were 0.32 V off, where 0.25 was allowed and predicting no change gives 0.44. That supports a large change's direction, and not its size. The other quantities are unchecked. No measured shift was compared for B. No measured shift was compared for Nb.", "limits": "There is no silicon channel, gate metal or fixed charge, and the layer was put at the interface by hand. The potentials have no explicit long-range electrostatics. PET-MAD's energies favour large dipoles more than r²SCAN's do, so it probably exaggerates differences between layers. The slab's free faces can set its gap. The melt's height is fixed by an assumed volume for each oxide, which the added thickness mostly repeats.", "note": "This is one small glass. Its step scatters from glass to glass by 0.6 to 1.2 V, depending on the layer, so only the mean of many is a prediction. A state's shares are as the DFT code divides it among the atoms, and another division would give other shares.", "zero_of_the_shifts": "The blank only adds HfO₂ to HfO₂, which should shift nothing, yet its vacuum step lies 0.26 ± 0.05 V from that of the stack with no layer, for an unknown cause. So the zero of these shifts is unsure by about that much, and those from the blank were mostly more negative than the measured ones. This layer's mean shift is negative from the blank and positive from the stack with no layer, so the calculation doesn't show which way it moves a threshold.", "threshold_shift_of_all_cells_V": {"mean": -0.247, "standard_error": 0.063, "cells": 122, "mean_from_the_stack_with_no_layer": 0.011}, "r2SCAN": {"vacuum_step_hafnia_less_silica_eV": -1.779, "slab_gap_eV": 3.401, "highest_filled_state_shares": {"O": 0.93, "Si": 0.01, "Hf": 0.04, "Nb": 0.03, "B": 0.0}, "lowest_empty_state_shares": {"O": 0.31, "Si": 0.0, "Hf": 0.05, "Nb": 0.62, "B": 0.02}, "threshold_shift_V": 0.161, "largest_force_left_eV_per_angstrom": 0.066, "dopants": {"B": {"effective_coordination_number": 2.99, "oxygen_bond_angstrom": 1.364, "share_of_its_oxygens_on_Si": 0.2, "share_of_its_oxygens_on_Hf": 0.2}, "Nb": {"effective_coordination_number": 4.55, "oxygen_bond_angstrom": 1.912, "share_of_its_oxygens_on_Si": 0.38, "share_of_its_oxygens_on_Hf": 0.55}}, "Si_O_Si_bridges": 40, "oxygens_on_one_Si": 16, "O_O_bonds": 0}, "structure_from_the_learned_potentials": {"cell_angstrom": [10.5, 10.5, 30.0], "elements": "O O O O Si O Si O O O O O Si O O Si Si Si O Si Si O O O Si O Si O O Si O O O Si O O O O O Si Si O O Si O O O O O Si Si O O O O O O Si Si O Si O O O Si Si O O Si O O Si O O Hf Hf O O O O O O O O O Hf Hf O Hf O Hf Hf Hf Hf O O Hf O Hf O O O O O O O O Hf Hf O Hf Hf Hf O O O Hf O O O O O O Hf O Hf O O O O O O Hf Hf O O O Hf O O O O Hf Hf O O O O Nb Nb O O O O O B Nb Nb O O O O O O Nb O Nb B O O", "tags": "10110000110111101011100100001110110111110001000101110100000011100101001011211212112221121211122221221211121222221122222121121111121221211112221211111111111111111111111111", "positions_angstrom": [[5.321, 6.983, 10.389], [8.443, 6.073, 8.015], [3.109, 5.468, 17.346], [4.086, 9.048, 9.724], [9.724, 2.888, 8.497], [2.887, 0.908, 8.201], [4.263, 3.494, 7.169], [10.034, 6.24, 6.006], [1.224, 9.396, 9.942], [10.493, 3.867, 14.23], [4.219, 4.968, 6.502], [8.958, 5.965, 10.791], [3.456, 1.771, 9.429], [7.31, 4.39, 9.89], [9.995, 5.371, 16.141], [7.697, 0.242, 6.026], [1.613, 0.012, 11.102], [8.454, 5.959, 6.382], [5.454, 10.226, 11.934], [1.332, 6.926, 11.749], [6.847, 4.254, 11.479], [3.634, 6.554, 8.364], [2.22, 6.694, 6.2], [0.073, 0.314, 11.584], [1.938, 1.7, 7.115], [7.77, 4.581, 5.792], [6.352, 8.117, 6.286], [4.83, 7.526, 6.142], [8.166, 3.995, 12.4], [5.172, 10.099, 10.335], [10.311, 2.73, 11.693], [3.028, 2.708, 6.413], [8.923, 8.825, 9.255], [8.641, 5.238, 9.387], [8.655, 2.882, 7.309], [9.259, 1.801, 9.618], [6.186, 5.521, 12.202], [10.435, 7.807, 11.426], [2.326, 1.443, 10.572], [9.449, 1.4, 11.191], [7.491, 9.409, 8.67], [9.236, 10.458, 5.583], [0.541, 7.594, 8.1], [10.157, 3.765, 15.862], [6.641, 9.567, 5.554], [3.904, 3.24, 8.761], [10.012, 4.357, 9.131], [6.678, 9.784, 9.943], [6.643, 8.289, 7.869], [3.871, 7.407, 9.774], [7.264, 2.355, 15.84], [1.477, 7.205, 13.332], [7.672, 0.173, 7.661], [7.532, 7.768, 11.958], [0.144, 10.117, 7.868], [0.609, 8.67, 5.699], [5.844, 3.1, 6.998], [0.024, 8.908, 8.948], [0.727, 7.261, 6.5], [7.322, 1.73, 5.474], [9.022, 7.141, 11.928], [0.921, 5.329, 11.702], [2.597, 7.103, 10.761], [1.306, 0.767, 5.943], [0.179, 10.134, 6.237], [5.985, 7.095, 11.892], [0.671, 2.4, 7.916], [5.962, 3.302, 15.989], [3.73, 6.478, 6.766], [7.495, 7.1, 5.74], [4.852, 1.099, 9.86], [7.357, 3.101, 6.381], [4.52, 7.051, 19.121], [2.264, 8.937, 20.781], [7.414, 7.178, 24.098], [1.026, 3.924, 20.416], [10.213, 9.07, 20.575], [8.562, 1.928, 24.525], [8.331, 0.081, 19.177], [8.888, 3.679, 22.712], [10.213, 5.55, 20.839], [5.521, 10.303, 18.839], [3.311, 5.424, 24.523], [0.914, 3.675, 22.52], [0.875, 8.927, 24.478], [1.048, 0.139, 20.348], [6.145, 7.028, 20.42], [8.563, 8.926, 24.526], [6.09, 9.922, 16.831], [6.162, 3.68, 22.513], [3.762, 9.159, 19.306], [2.127, 1.87, 17.675], [1.034, 7.419, 20.198], [7.414, 3.678, 24.099], [3.317, 8.931, 24.522], [6.121, 8.929, 24.467], [4.753, 8.93, 22.992], [7.122, 1.126, 16.857], [10.005, 8.928, 23.003], [3.316, 1.928, 24.522], [5.193, 1.865, 20.866], [3.633, 3.678, 22.705], [5.634, 9.667, 14.987], [7.457, 5.341, 20.764], [3.865, 4.165, 15.508], [3.638, 7.178, 22.712], [8.728, 3.035, 16.151], [4.753, 1.93, 22.992], [7.417, 0.176, 24.099], [0.872, 1.929, 24.48], [10.005, 1.929, 23.004], [2.167, 3.676, 24.102], [6.564, 0.232, 20.469], [4.677, 1.199, 13.678], [8.886, 7.181, 22.707], [6.117, 5.429, 24.47], [2.167, 7.178, 24.103], [6.164, 7.176, 22.511], [0.916, 7.181, 22.519], [2.481, 3.354, 19.18], [3.637, 0.181, 22.706], [7.759, 8.876, 17.254], [3.936, 2.201, 16.823], [2.172, 0.177, 24.104], [9.923, 7.206, 18.839], [8.774, 5.374, 19.286], [2.191, 5.679, 20.239], [10.48, 1.984, 20.861], [7.708, 1.966, 20.668], [0.869, 5.432, 24.471], [2.723, 0.465, 19.236], [8.559, 5.431, 24.522], [4.75, 5.427, 22.994], [9.07, 2.028, 19.157], [6.121, 1.931, 24.466], [5.031, 8.901, 20.912], [0.885, 3.015, 16.568], [4.197, 9.561, 13.53], [7.468, 8.699, 20.51], [8.89, 0.178, 22.713], [0.915, 0.177, 22.523], [6.164, 0.177, 22.513], [6.308, 3.546, 20.386], [10.001, 5.431, 22.998], [1.835, 0.205, 16.483], [2.057, 5.648, 15.283], [4.965, 7.827, 12.86], [5.876, 2.988, 11.745], [8.548, 8.611, 18.924], [3.775, 5.212, 19.087], [1.968, 8.189, 18.432], [7.3, 1.872, 14.287], [2.983, 8.681, 14.891], [0.528, 8.02, 15.929], [7.745, 3.647, 18.818], [3.018, 5.056, 16.038], [10.01, 4.324, 12.49], [6.24, 1.449, 12.783], [5.103, 4.011, 18.775], [2.594, 9.915, 12.227], [0.309, 1.008, 18.613], [10.194, 3.829, 18.959], [7.425, 6.893, 18.801], [9.439, 6.377, 13.349], [0.483, 6.564, 14.872], [8.022, 1.09, 11.833], [2.272, 8.964, 16.534], [4.602, 3.171, 16.148], [4.914, 5.305, 20.898], [4.082, 9.12, 17.244]]}, "structure_after_r2SCAN": {"cell_angstrom": [10.5, 10.5, 30.0], "elements": "O O O O Si O Si O O O O O Si O O Si Si Si O Si Si O O O Si O Si O O Si O O O Si O O O O O Si Si O O Si O O O O O Si Si O O O O O O Si Si O Si O O O Si Si O O Si O O Si O O Hf Hf O O O O O O O O O Hf Hf O Hf O Hf Hf Hf Hf O O Hf O Hf O O O O O O O O Hf Hf O Hf Hf Hf O O O Hf O O O O O O Hf O Hf O O O O O O Hf Hf O O O Hf O O O O Hf Hf O O O O Nb Nb O O O O O B Nb Nb O O O O O O Nb O Nb B O O", "tags": "10110000110111101011100100001110110111110001000101110100000011100101001011211212112221121211122221221211121222221122222121121111121221211112221211111111111111111111111111", "positions_angstrom": [[5.285, 7.002, 10.423], [8.443, 6.073, 8.015], [3.003, 6.033, 17.388], [4.11, 9.076, 9.729], [9.724, 2.888, 8.497], [2.887, 0.908, 8.201], [4.263, 3.494, 7.169], [10.034, 6.24, 6.006], [1.22, 9.448, 9.933], [10.388, 3.962, 14.276], [4.219, 4.968, 6.502], [9.006, 5.986, 10.782], [3.443, 1.786, 9.428], [7.299, 4.457, 9.906], [9.879, 5.72, 16.022], [7.697, 0.242, 6.026], [1.597, 0.074, 11.081], [8.454, 5.959, 6.382], [5.5, 10.256, 11.962], [1.318, 7.053, 11.745], [6.843, 4.328, 11.496], [3.634, 6.554, 8.364], [2.22, 6.694, 6.2], [0.068, 0.375, 11.597], [1.938, 1.7, 7.115], [7.77, 4.581, 5.792], [6.352, 8.117, 6.286], [4.83, 7.526, 6.142], [8.17, 4.107, 12.406], [5.187, 10.128, 10.369], [10.308, 2.814, 11.717], [3.028, 2.708, 6.413], [8.919, 8.819, 9.245], [8.65, 5.25, 9.387], [8.655, 2.882, 7.309], [9.248, 1.833, 9.644], [6.15, 5.569, 12.239], [10.406, 7.874, 11.34], [2.28, 1.512, 10.546], [9.449, 1.474, 11.225], [7.491, 9.409, 8.67], [9.236, 10.458, 5.583], [0.541, 7.594, 8.1], [10.025, 4.1, 15.886], [6.641, 9.567, 5.554], [3.904, 3.24, 8.761], [10.012, 4.357, 9.131], [6.686, 9.828, 9.937], [6.643, 8.289, 7.869], [3.864, 7.439, 9.764], [7.13, 2.722, 15.85], [1.433, 7.505, 13.298], [7.672, 0.173, 7.661], [7.5, 7.795, 11.898], [0.144, 10.117, 7.868], [0.609, 8.67, 5.699], [5.844, 3.1, 6.998], [0.024, 8.908, 8.948], [0.727, 7.261, 6.5], [7.322, 1.73, 5.474], [9.002, 7.208, 11.872], [0.957, 5.447, 11.82], [2.582, 7.17, 10.749], [1.306, 0.767, 5.943], [0.179, 10.134, 6.237], [5.946, 7.14, 11.921], [0.671, 2.4, 7.916], [5.858, 3.699, 16.021], [3.73, 6.478, 6.766], [7.495, 7.1, 5.74], [4.822, 1.121, 9.911], [7.357, 3.101, 6.381], [4.372, 7.576, 19.21], [2.108, 9.441, 20.851], [7.262, 7.71, 24.194], [0.872, 4.44, 20.492], [10.058, 9.598, 20.666], [8.41, 2.46, 24.622], [8.166, 0.616, 19.28], [8.736, 4.211, 22.809], [10.063, 6.065, 20.945], [5.389, 10.752, 18.904], [3.16, 5.956, 24.62], [0.762, 4.207, 22.616], [0.723, 9.459, 24.575], [0.907, 0.656, 20.453], [5.981, 7.563, 20.522], [8.411, 9.458, 24.622], [5.926, 10.294, 16.869], [6.01, 4.212, 22.61], [3.613, 9.668, 19.37], [2.016, 2.32, 17.767], [0.877, 7.932, 20.283], [7.262, 4.21, 24.196], [3.166, 9.463, 24.619], [5.969, 9.461, 24.564], [4.602, 9.462, 23.089], [6.922, 1.49, 16.844], [9.853, 9.46, 23.1], [3.165, 2.46, 24.618], [5.026, 2.389, 20.948], [3.481, 4.21, 22.801], [5.575, 9.896, 15.021], [7.288, 5.868, 20.882], [3.769, 4.599, 15.646], [3.486, 7.71, 22.809], [8.588, 3.392, 16.226], [4.601, 2.462, 23.089], [7.265, 0.708, 24.196], [0.721, 2.461, 24.577], [9.853, 2.461, 23.101], [2.015, 4.208, 24.199], [6.394, 0.753, 20.55], [4.598, 1.312, 13.587], [8.734, 7.713, 22.804], [5.965, 5.961, 24.566], [2.015, 7.71, 24.2], [6.012, 7.708, 22.608], [0.764, 7.713, 22.615], [2.322, 3.876, 19.246], [3.485, 0.713, 22.802], [7.647, 9.357, 17.364], [3.831, 2.613, 16.913], [2.02, 0.709, 24.201], [9.76, 7.715, 18.95], [8.607, 5.899, 19.414], [2.029, 6.196, 20.3], [10.322, 2.512, 20.961], [7.543, 2.494, 20.772], [0.717, 5.964, 24.568], [2.59, 0.972, 19.337], [8.407, 5.963, 24.619], [4.599, 5.959, 23.091], [8.923, 2.548, 19.275], [5.969, 2.463, 24.563], [4.862, 9.438, 21.004], [0.744, 3.447, 16.695], [4.171, 9.66, 13.532], [7.311, 9.231, 20.626], [8.738, 0.71, 22.81], [0.764, 0.709, 22.62], [6.013, 0.709, 22.609], [6.143, 4.069, 20.475], [9.849, 5.963, 23.095], [1.674, 0.633, 16.587], [1.938, 5.998, 15.311], [4.958, 7.892, 12.916], [5.873, 3.053, 11.718], [8.392, 9.137, 19.039], [3.613, 5.743, 19.153], [1.796, 8.686, 18.496], [7.168, 2.206, 14.306], [2.866, 9.065, 14.962], [0.418, 8.395, 15.9], [7.588, 4.17, 18.929], [2.919, 5.515, 16.114], [10.018, 4.413, 12.52], [6.215, 1.554, 12.805], [4.938, 4.538, 18.852], [2.61, 9.989, 12.182], [0.172, 1.52, 18.738], [10.038, 4.364, 19.056], [7.26, 7.422, 18.928], [9.422, 6.522, 13.32], [0.401, 6.932, 14.838], [8.035, 1.187, 11.915], [2.108, 9.389, 16.587], [4.506, 3.588, 16.242], [4.742, 5.829, 20.981], [3.924, 9.585, 17.299]]}, "run_times": ["melt and quench of 2 cells with the learned potential PET-MAD, 64 runs (170 atoms): 2,084 to 5,626 s each on 4 vCPUs (AMD EPYC, Intel Xeon).", "r²SCAN relaxation, 126 runs (170 atoms): 123 to 1,141 s each on 16 vCPUs (AMD EPYC, Intel Xeon).", "HSE06 single point, 4 runs (170 atoms): 560 to 1,243 s each on 16 vCPUs (Intel Xeon)."]}